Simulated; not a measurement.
{"formula": "Y3Cu4Si4", "space_group": "Immm", "property": "phonon spectrum", "method": {"name": "harmonic phonons by finite displacements in r²SCAN", "program": "The DFT code for the forces and phonopy 4.13 for the interpolation, with our own scripts for the force constants and sums", "known_error": "In our tests on crystals that r²SCAN makes metals without moments, the entropy at 298 K was typically 2% from the measured one and at worst 13% too low (13 crystals), the highest optical frequency at Γ, without any longitudinal shift, typically 4% and at worst 14% (14), and the zone's boundary wasn't tested."}, "notes": ["The force constants are from frozen waves at 12 distinct wavevectors, on a superlattice that is at least 13 Å across.", "The electrons are smeared by 0.15 eV, which weakens any anomaly that comes from the Fermi surface.", "The sums over the modes are given whether or not the crystal survives to each temperature, and leave out anharmonicity, thermal expansion and the electrons' part.", "The k-points can move a metal's low modes far: in our tests a denser mesh raised one by half in one metal, and made a large imaginary one real in another.", "An instability that the Fermi surface causes between the calculated wavevectors could be missed, as could a weak one to a uniform strain.", "The Debye temperature is that of a Debye spectrum with the same mean frequency, and can lie far from the usual one, which rests on the sound waves.", "The dispersion's lines are in the reciprocal axes of the conventional cell, and run from Γ up to the wave that doubles the primitive cell.", "Wavevectors q are in the reciprocal axes of the conventional cell."], "structure": {"cell": {"a": 4.129, "b": 6.526, "c": 13.664}, "sites": [["Y", "2a", 0, 0, 0], ["Y", "4j", 0.5, 0, 0.3696], ["Cu", "8l", 0, 0.3107, 0.3315], ["Si", "4h", 0, 0.1842, 0.5], ["Si", "4i", 0, 0, 0.2162]], "relaxed_in": "r²SCAN", "starting_structure": "a calculated one from the Materials Project"}, "values": {"has_imaginary_modes": false, "highest_frequency_cm-1": 402, "optical_frequencies_at_gamma_cm-1": [49, 105, 111, 117, 125, 125, 128, 134, 152, 152, 154, 164, 168, 176, 177, 183, 204, 217, 220, 246, 269, 284, 289, 289, 300, 310, 311, 321, 329, 402], "frequencies_at_zone_boundary_cm-1": {"q = (0, 0, 1)": [56, 75, 81, 82, 106, 113, 118, 118, 125, 126, 128, 140, 152, 153, 156, 165, 169, 180, 191, 200, 205, 222, 241, 270, 283, 290, 292, 304, 308, 310, 319, 329, 401], "q = (1/2, 0, 1/2)": [72, 84, 106, 107, 111, 114, 139, 141, 142, 150, 151, 153, 155, 159, 163, 168, 172, 173, 178, 204, 219, 228, 229, 265, 284, 302, 306, 307, 318, 319, 339, 340, 396], "q = (0, 1/2, 1/2)": [80, 83, 92, 100, 102, 103, 114, 114, 122, 127, 130, 136, 144, 156, 163, 165, 168, 185, 185, 203, 210, 223, 225, 265, 273, 289, 293, 302, 308, 319, 319, 322, 396], "q = (1/2, 1/2, 0)": [87, 94, 101, 104, 108, 109, 129, 130, 132, 136, 142, 147, 151, 168, 169, 174, 175, 179, 195, 197, 199, 235, 236, 282, 292, 293, 311, 311, 318, 320, 339, 341, 395]}, "dispersion_cm-1": {"(ζ, 0, 0)": {"ζ = 0": [0, 0, 0, 49, 105, 111, 117, 125, 125, 128, 134, 152, 152, 154, 164, 169, 176, 177, 183, 204, 217, 220, 246, 269, 284, 289, 289, 300, 310, 311, 321, 329, 402], "ζ = 1/2": [77, 80, 105, 105, 111, 118, 138, 140, 142, 150, 150, 151, 155, 163, 164, 168, 172, 173, 176, 205, 218, 228, 229, 265, 292, 292, 307, 310, 318, 319, 339, 340, 396], "ζ = 1": [56, 75, 81, 82, 106, 113, 118, 118, 125, 126, 128, 140, 152, 153, 156, 165, 169, 180, 191, 200, 205, 222, 241, 270, 283, 290, 292, 304, 308, 310, 319, 329, 401]}, "(0, ζ, 0)": {"ζ = 0": [0, 0, 0, 49, 105, 111, 117, 125, 125, 128, 134, 152, 152, 154, 164, 169, 176, 177, 183, 204, 217, 220, 246, 269, 284, 289, 289, 300, 310, 311, 321, 329, 402], "ζ = 1/2": [79, 87, 91, 99, 105, 106, 108, 117, 119, 127, 130, 131, 154, 156, 161, 165, 171, 183, 185, 204, 208, 224, 224, 265, 273, 289, 297, 297, 309, 318, 319, 322, 396], "ζ = 1": [56, 75, 81, 82, 106, 113, 118, 118, 125, 126, 128, 140, 152, 153, 156, 165, 169, 180, 191, 200, 205, 222, 241, 270, 283, 290, 292, 304, 308, 310, 319, 329, 401]}, "(0, 0, ζ)": {"ζ = 0": [0, 0, 0, 49, 105, 111, 117, 125, 125, 128, 134, 152, 152, 154, 164, 169, 176, 177, 183, 204, 217, 220, 246, 269, 284, 289, 289, 300, 310, 311, 321, 329, 402], "ζ = 1/2": [39, 45, 61, 74, 104, 105, 117, 124, 126, 126, 128, 146, 152, 155, 160, 168, 168, 183, 186, 202, 211, 221, 243, 269, 283, 287, 290, 302, 310, 311, 320, 329, 401], "ζ = 1": [56, 75, 81, 82, 106, 113, 118, 118, 125, 126, 128, 140, 152, 153, 156, 165, 169, 180, 191, 200, 205, 222, 241, 270, 283, 290, 292, 304, 308, 310, 319, 329, 401]}}, "density_of_states": {"bin_width_cm-1": 25, "percent_of_modes": [0, 0, 3, 7, 14, 13, 15, 7, 7, 4, 3, 8, 12, 4, 0, 3, 0]}, "mean_frequency_cm-1": 198, "mean_frequency_by_element_cm-1": {"Y": 160, "Cu": 142, "Si": 283}, "debye_temperature_of_the_mean_frequency_K": 380, "widest_gap_cm-1": 54, "branch_groups": [{"branches": 23, "range_cm-1": [0, 246], "kinetic_energy_percent": {"Cu": 51, "Y": 37, "Si": 13}}, {"branches": 9, "range_cm-1": [265, 341], "kinetic_energy_percent": {"Si": 90}}, {"branches": 1, "range_cm-1": [395, 402], "kinetic_energy_percent": {"Si": 98}}], "zero_point_energy_meV_per_atom": 36.9, "vibrational_free_energy_meV_per_atom": {"50 K": 37, "100 K": 34, "200 K": 18, "298 K": -8, "600 K": -129, "1000 K": -350}, "vibrational_entropy_J_per_K_mol_atoms": {"50 K": 2.2, "100 K": 8.7, "200 K": 20.9, "298 K": 29.7, "600 K": 46.3, "1000 K": 58.9}, "isochoric_heat_capacity_J_per_K_mol_atoms": {"50 K": 5.5, "100 K": 13.8, "200 K": 20.8, "298 K": 22.9, "600 K": 24.4, "1000 K": 24.7}, "isochoric_specific_heat_at_298_K_J_per_g_K": 0.397, "mean_on_site_force_constant_N_per_m": {"Y": 147, "Cu": 86, "Si": 141}, "rms_displacement_along_one_axis_at_298_K_Å": {"Y": 0.069, "Cu": 0.092, "Si": 0.074}, "rms_displacement_along_one_axis_at_0_K_Å": {"Y": 0.036, "Cu": 0.046, "Si": 0.049}, "rms_displacement_by_axis_at_298_K_Å": {"Y": {"a": 0.066, "b": 0.076, "c": 0.065}, "Cu": {"a": 0.092, "b": 0.082, "c": 0.101}, "Si": {"a": 0.069, "b": 0.081, "c": 0.072}}}, "ground_state": {"method": "r²SCAN", "program": "dft", "energy_above_hull_meV_per_atom": 13, "magnetic_order": "none"}, "notes_on_the_results": {"notes": ["The zone's boundary is listed only where a wave doubles the cell. The softest mode there has 51% of its kinetic energy on Cu and 43% on Y, and moves the atoms mostly along b."]}, "run_times": {"this_property": ["r²SCAN single point, 110 runs: from 13 s (11 atoms, 576 k-points) to 3.7 min (44 atoms, 144 k-points) on 16 vCPUs (AMD EPYC), summing to 3.7 h.", "phonopy, phonon spectrum and thermal properties from given force constants (11 atoms): 2 s on 4 vCPUs (AMD EPYC).", "phonopy, phonon density of states from given force constants (11 atoms): 2 s on 4 vCPUs (AMD EPYC).", "phonopy, phonon dispersion from given force constants (11 atoms): 2 s on 4 vCPUs (AMD EPYC).", "Together these used 59 vCPU-hours."]}}